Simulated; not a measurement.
{"formula": "Sc2NpPuO8", "space_group": "Cmmm", "property": "band gap", "method": {"name": "HSE06, without phonons or spin–orbit coupling", "program": "dft", "known_error": "We have no test on such magnets, and in our tests on four magnetic dioxides of actinides HSE06 missed the measured gap by 0.3 eV on average."}, "notes": ["The least direct gap is taken within one spin.", "HSE06 with spin–orbit coupling isn't set up here for magnets.", "Spin–orbit coupling, which is left out, splits a partly filled f shell, and may change this gap markedly.", "Coordinates of k are in the reciprocal axes of the conventional cell.", "The remaining notes are on the crystal's structure and ground state.", "A partly filled 5f shell has several states in r²SCAN, and a calculation can end in one that is up to 0.1 eV per atom above the lowest, with another gap and another ranking of the magnetic orders.", "The ground state's moments on neptunium and plutonium are the spins alone, without the orbital moments that spin–orbit coupling brings. The real moments on neptunium and plutonium, and their order, may be quite different, or they may vanish.", "r²SCAN puts the filled 5f levels of neptunium and plutonium too high and the empty ones too low, so the real gap may be much wider than r²SCAN's, as it was by 1.5 to 2 eV in our tests of three dioxides.", "r²SCAN can choose the wrong magnetic order, or give one to a crystal that really has none."], "caution": "The crystal's structure or ground state is in some doubt; see the notes after the results.", "structure": {"cell": {"a": 6.804, "b": 6.869, "c": 6.835}, "sites": [["Sc", "4k", 0, 0, 0.2554], ["Np", "2b", 0.5, 0, 0], ["Pu", "2c", 0.5, 0, 0.5], ["O", "4g", 0.2009, 0, 0], ["O", "4h", 0.1864, 0, 0.5], ["O", "8n", 0, 0.3052, 0.2349]], "relaxed_in": "r²SCAN", "starting_structure": "a calculated one from the Alexandria database"}, "values": {"band_gap_eV": 2.7, "gap_type": "indirect", "valence_top_at": "zone-boundary point k = (0.5, 0.5, 0)", "conduction_bottom_at": "zone-boundary point k = (0, 0, 0.5)", "least_direct_gap_eV": 2.74, "least_direct_gap_at": "zone-boundary point k = (0.5, 0.5, 0.5)", "band_gap_with_spin_orbit_eV": null}, "ground_state": {"method": "r²SCAN", "program": "dft", "energy_above_hull_meV_per_atom": 68, "band_gap_eV": 0.97, "magnetic_order": "ferromagnetic", "kind_of_order_is_decided_in_this_method": false}, "notes_on_the_results": {"notes": ["Both edges belong to the majority spin.", "The remaining notes are on the crystal's structure and ground state.", "The magnetic order is undecided, since the lowest states are too close to rank with confidence."]}, "run_times": {"this_property": ["HSE06 single point with band energies, 2 runs (12 atoms, 54 k-points, bands at 4 k-points, spin-polarised): 2.3 to 2.9 min each on 16 vCPUs (Intel Xeon).", "PBEsol+U single point, 2 runs (12 atoms, 3×3×3 k-mesh, spin-polarised): 19 to 44 s each on 4 vCPUs (Intel Xeon).", "PBEsol+U search for the lowest filling of the orbitals (12 atoms, 3×3×3 k-mesh, spin-polarised, light settings): 2.4 min on 4 vCPUs (Intel Xeon).", "Together these used 97 vCPU-minutes."]}}